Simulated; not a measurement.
{"material": "amorphous SiO₂/largely crystalline HfO₂ with an oxide layer of 50% Pa and 50% Ta, at 3.6×10¹⁴ cations/cm²", "family": "thinner and thicker dipole layers between amorphous silica and largely crystalline hafnia", "design": {"dopant": "Ta", "codopant": "Pa", "share": 50, "cations": 4}, "added_cations_1e14_per_cm2": {"Pa": 1.81, "Ta": 1.81}, "method": "Learned potentials made this structure. NEP89 quenched the two films, and PET-MAD relaxed them, and then, with every mass set to 25 u, melted the middle of the stack at 5000 K, held it at 3200 K for 4.5 ps, cooled it to 1400 K in 9 ps and then to 100 K, and relaxed it. r²SCAN at 500 eV (PAW, Γ point, dipole correction) then relaxed it for up to 12 steps, towards 0.12 eV/Å. Atoms tagged 0 stayed where the potentials put them, and those tagged 2 moved as one body. The undoped stacks' and crystalline oxides' values were calculated beforehand in the DFT code, with the same PAW files. A threshold shift is the vacuum step of a blank, which is the same stack with a layer of HfO₂, less this stack's. The blank's layer has as many cations as this one. What HSE06 adds to the blank is taken from a blank with eight. No cell was tested for whether bonds still join the silica to the hafnia.", "check_against_measurements": "At this dose the method failed its check. With La, Al and Y, mean shifts from the blank were 0.165 V off, where predicting no shift gives 0.166, though the three came out in the measured order. From the stack with no layer, which wasn't the check's zero, they were 0.05 V off. The measured values were interpolated or scaled from other doses, and the other elements and quantities are unchecked at this one. No measured shift was compared for Pa. Measured with Ta alone, in other stacks: about +0.1 V from a cap of unknown dose (Sato et al., VLSI Symposium 2008).", "limits": "There is no silicon channel, gate metal or fixed charge, and the layer was put at the interface by hand. The potentials have no explicit long-range electrostatics. PET-MAD's energies favour large dipoles more than r²SCAN's do, so it probably exaggerates differences between layers. The slab's free faces can set its gap. The melt's height is fixed by an assumed volume for each oxide, which the added thickness mostly repeats.", "note": "This is one small glass. Its step scatters from glass to glass by 0.6 to 1.2 V, depending on the layer, so only the mean of many is a prediction. A state's shares are as the DFT code divides it among the atoms, and another division would give other shares.", "zero_of_the_shifts": "The blank only adds HfO₂ to HfO₂, which should shift nothing, yet its vacuum step lies 0.21 ± 0.05 V from that of the stack with no layer, for an unknown cause. So the zero of these shifts is unsure by about that much, and those from the blank were mostly more negative than the measured ones.", "threshold_shift_of_all_cells_V": {"mean": -0.216, "standard_error": 0.064, "cells": 125, "mean_from_the_stack_with_no_layer": -0.003}, "r2SCAN": {"vacuum_step_hafnia_less_silica_eV": -1.048, "slab_gap_eV": 2.525, "highest_filled_state_shares": {"Si": 0.0, "O": 0.95, "Hf": 0.05, "Ta": 0.0, "Pa": 0.0}, "lowest_empty_state_shares": {"Si": 0.0, "O": 0.09, "Hf": 0.0, "Ta": 0.0, "Pa": 0.9}, "threshold_shift_V": -0.212, "largest_force_left_eV_per_angstrom": 0.032, "dopants": {"Pa": {"effective_coordination_number": 5.03, "oxygen_bond_angstrom": 2.155, "share_of_its_oxygens_on_Si": 0.33, "share_of_its_oxygens_on_Hf": 0.44}, "Ta": {"effective_coordination_number": 4.6, "oxygen_bond_angstrom": 1.913, "share_of_its_oxygens_on_Si": 0.1, "share_of_its_oxygens_on_Hf": 0.7}}, "Si_O_Si_bridges": 43, "oxygens_on_one_Si": 11, "O_O_bonds": 0}, "structure_from_the_learned_potentials": {"cell_angstrom": [10.5, 10.5, 28.0], "elements": "Si O Si O O O O O O Si O O O O Si Si O Si O Si O O O O Si O Si Si O O Si O O Si Si Si O O O Si O Si O O O Si Si Si Si O O O O O O O O O O O Si Si O O Si O O Si O O O O O O O Hf Hf O O Hf O O O Hf O O Hf O Hf O O Hf O Hf O O Hf Hf O O Hf O O Hf O O O O Hf Hf Hf O O O O O Hf O Hf O O O O O O O O Hf Hf O O O Hf Hf Hf O O O O O O Hf Hf O O Ta O Ta O O O Pa O O O Pa O O", "tags": "00010100001101010001111001111001111101100101001000011001000111011110001111212111112121212121211111221211212122221112212222211211122122121222122211111111111111", "positions_angstrom": [[9.522, 5.212, 6.444], [1.116, 10.161, 7.654], [8.882, 2.516, 6.437], [0.24, 0.234, 12.46], [2.77, 6.05, 5.611], [8.388, 2.623, 12.659], [8.828, 3.955, 5.66], [6.67, 3.954, 9.01], [2.35, 8.626, 5.729], [1.227, 9.735, 6.064], [2.089, 5.092, 10.025], [7.887, 6.475, 12.634], [7.623, 1.512, 6.17], [4.509, 8.392, 9.985], [9.323, 7.994, 6.383], [3.373, 4.668, 9.167], [2.025, 3.406, 5.349], [4.542, 7.228, 8.894], [2.175, 1.933, 7.399], [1.055, 1.626, 12.385], [8.793, 3.045, 15.307], [2.884, 0.552, 9.559], [2.602, 1.525, 11.876], [5.944, 7.46, 8.076], [6.15, 8.318, 6.696], [4.023, 9.9, 11.867], [7.526, 7.758, 11.64], [9.727, 7.904, 9.535], [5.174, 1.563, 10.711], [8.635, 5.38, 7.811], [1.447, 2.0, 5.942], [1.809, 9.644, 14.404], [8.527, 1.365, 10.418], [9.055, 6.491, 13.794], [9.117, 2.682, 11.212], [3.727, 0.797, 10.946], [1.71, 0.561, 5.221], [4.114, 3.28, 9.468], [9.746, 5.092, 14.104], [3.375, 7.465, 6.18], [9.518, 6.581, 5.601], [7.956, 2.262, 14.203], [7.717, 8.217, 6.276], [4.517, 5.757, 9.492], [3.365, 7.484, 7.805], [2.111, 4.739, 6.325], [1.625, 6.278, 11.077], [8.258, 4.146, 8.786], [6.875, 0.624, 7.336], [3.033, 4.495, 7.62], [9.944, 7.774, 7.889], [8.068, 6.521, 15.146], [8.324, 0.655, 14.562], [5.924, 9.937, 6.788], [8.842, 2.826, 8.035], [9.797, 9.485, 9.883], [4.935, 7.755, 5.724], [0.576, 4.932, 6.823], [10.242, 9.147, 5.695], [0.393, 7.081, 10.316], [9.272, 0.408, 9.322], [5.588, 2.63, 9.421], [5.98, 1.523, 8.328], [8.247, 7.484, 10.196], [4.237, 8.191, 11.612], [8.862, 4.031, 10.307], [5.881, 7.681, 11.882], [1.67, 0.915, 8.552], [10.326, 1.927, 6.065], [8.086, 10.448, 8.181], [0.191, 1.266, 9.154], [2.849, 7.3, 11.399], [6.04, 7.245, 16.805], [1.218, 5.508, 12.417], [1.518, 4.933, 22.774], [9.544, 9.685, 13.594], [8.523, 6.378, 21.244], [7.078, 1.487, 17.076], [3.221, 4.086, 14.086], [9.998, 7.7, 18.65], [1.222, 6.559, 19.13], [1.521, 3.705, 18.527], [6.766, 2.542, 20.768], [0.026, 2.287, 18.625], [1.511, 2.489, 22.711], [1.025, 9.104, 18.082], [3.266, 3.785, 22.35], [1.804, 1.168, 19.105], [6.768, 3.792, 22.355], [10.339, 1.143, 17.044], [5.021, 10.184, 22.771], [1.55, 5.545, 17.45], [10.265, 7.785, 20.753], [3.326, 10.088, 18.698], [8.639, 1.38, 19.128], [9.946, 9.369, 15.671], [8.643, 0.269, 16.812], [3.465, 2.96, 18.6], [6.771, 0.012, 20.957], [8.524, 10.19, 22.768], [7.269, 2.855, 18.437], [3.271, 5.256, 20.959], [1.963, 7.251, 16.149], [6.631, 8.043, 18.678], [10.267, 0.011, 20.947], [9.218, 3.711, 18.06], [3.266, 2.535, 20.763], [1.042, 2.357, 13.815], [5.021, 1.126, 21.248], [10.271, 9.039, 22.337], [1.518, 1.123, 21.236], [10.26, 2.539, 20.757], [3.451, 4.993, 17.576], [4.058, 2.68, 16.59], [8.374, 9.106, 18.01], [8.519, 2.497, 22.72], [5.021, 6.374, 21.247], [5.024, 9.163, 18.796], [3.272, 9.037, 22.341], [6.781, 7.79, 20.762], [3.274, 7.783, 20.758], [3.273, 0.008, 20.95], [5.015, 4.936, 22.779], [3.071, 9.905, 16.646], [5.867, 9.158, 14.864], [1.52, 7.742, 22.706], [4.471, 1.181, 18.976], [1.198, 4.292, 14.006], [5.386, 5.361, 17.52], [8.53, 7.746, 22.719], [6.77, 5.263, 20.965], [6.398, 2.732, 14.326], [8.519, 1.13, 21.242], [1.52, 6.37, 21.24], [9.054, 4.774, 16.249], [5.014, 2.492, 22.724], [8.329, 6.733, 19.176], [5.026, 7.743, 22.717], [8.52, 4.94, 22.775], [10.27, 5.257, 20.954], [5.362, 6.473, 19.145], [6.776, 9.04, 22.347], [10.266, 3.786, 22.346], [1.522, 10.184, 22.761], [0.755, 4.406, 15.976], [1.317, 8.966, 16.204], [7.152, 4.482, 17.085], [4.602, 3.153, 14.906], [10.029, 7.731, 13.587], [5.371, 3.694, 18.782], [8.05, 9.095, 12.387], [5.938, 7.104, 14.627], [4.129, 1.436, 14.163], [4.085, 7.936, 13.461], [0.221, 2.65, 11.429], [3.868, 9.94, 14.358], [10.073, 6.42, 17.122], [5.269, 5.196, 15.261]]}, "structure_after_r2SCAN": {"cell_angstrom": [10.5, 10.5, 28.0], "elements": "Si O Si O O O O O O Si O O O O Si Si O Si O Si O O O O Si O Si Si O O Si O O Si Si Si O O O Si O Si O O O Si Si Si Si O O O O O O O O O O O Si Si O O Si O O Si O O O O O O O Hf Hf O O Hf O O O Hf O O Hf O Hf O O Hf O Hf O O Hf Hf O O Hf O O Hf O O O O Hf Hf Hf O O O O O Hf O Hf O O O O O O O O Hf Hf O O O Hf Hf Hf O O O O O O Hf Hf O O Ta O Ta O O O Pa O O O Pa O O", "tags": "00010100001101010001111001111001111101100101001000011001000111011110001111212111112121212121211111221211212122221112212222211211122122121222122211111111111111", "positions_angstrom": [[9.522, 5.212, 6.444], [1.116, 10.161, 7.654], [8.882, 2.516, 6.437], [0.285, 0.427, 12.407], [2.77, 6.05, 5.611], [8.549, 2.842, 12.617], [8.828, 3.955, 5.66], [6.67, 3.954, 9.01], [2.35, 8.626, 5.729], [1.227, 9.735, 6.064], [2.126, 5.196, 10.001], [7.979, 6.71, 12.636], [7.623, 1.512, 6.17], [4.494, 8.414, 9.966], [9.323, 7.994, 6.383], [3.386, 4.692, 9.158], [2.025, 3.406, 5.349], [4.542, 7.228, 8.894], [2.175, 1.933, 7.399], [1.146, 1.796, 12.337], [8.978, 3.396, 15.24], [2.9, 0.582, 9.548], [2.688, 1.637, 11.846], [5.944, 7.46, 8.076], [6.15, 8.318, 6.696], [4.105, 10.013, 11.797], [7.563, 7.921, 11.575], [9.774, 7.981, 9.517], [5.231, 1.632, 10.702], [8.635, 5.38, 7.811], [1.447, 2.0, 5.942], [2.116, 10.06, 14.26], [8.58, 1.452, 10.425], [9.209, 6.828, 13.733], [9.224, 2.788, 11.158], [3.773, 0.887, 10.898], [1.71, 0.561, 5.221], [4.116, 3.295, 9.456], [9.902, 5.453, 14.093], [3.375, 7.465, 6.18], [9.518, 6.581, 5.601], [8.09, 2.623, 14.169], [7.717, 8.217, 6.276], [4.555, 5.759, 9.487], [3.365, 7.484, 7.805], [2.111, 4.739, 6.325], [1.676, 6.387, 11.05], [8.258, 4.146, 8.786], [6.875, 0.624, 7.336], [3.033, 4.495, 7.62], [9.944, 7.774, 7.889], [8.253, 6.949, 15.086], [8.371, 1.002, 14.523], [5.924, 9.937, 6.788], [8.842, 2.826, 8.035], [9.826, 9.558, 9.876], [4.935, 7.755, 5.724], [0.576, 4.932, 6.823], [10.242, 9.147, 5.695], [0.469, 7.208, 10.288], [9.273, 0.467, 9.312], [5.6, 2.66, 9.398], [5.98, 1.523, 8.328], [8.291, 7.574, 10.164], [4.276, 8.297, 11.614], [8.909, 4.12, 10.268], [5.934, 7.757, 11.817], [1.67, 0.915, 8.552], [10.326, 1.927, 6.065], [8.086, 10.448, 8.181], [0.196, 1.307, 9.119], [2.905, 7.372, 11.477], [6.226, 7.648, 16.607], [1.214, 5.613, 12.353], [1.773, 5.44, 22.595], [9.499, 9.996, 13.498], [8.778, 6.885, 21.065], [7.252, 1.932, 16.969], [3.303, 4.418, 13.994], [10.243, 8.158, 18.48], [1.485, 7.062, 18.945], [1.731, 4.214, 18.451], [7.021, 3.049, 20.589], [0.269, 2.761, 18.447], [1.767, 2.996, 22.533], [1.18, 9.61, 17.911], [3.522, 4.292, 22.172], [2.084, 1.676, 18.907], [7.023, 4.299, 22.176], [10.585, 1.612, 16.866], [5.276, 10.69, 22.592], [1.739, 5.98, 17.3], [10.52, 8.292, 20.574], [3.628, 10.578, 18.539], [8.895, 1.81, 18.937], [10.149, 9.813, 15.491], [8.862, 0.759, 16.722], [3.657, 3.428, 18.466], [7.026, 0.519, 20.779], [8.779, 10.697, 22.59], [7.454, 3.294, 18.323], [3.526, 5.763, 20.78], [2.087, 7.725, 16.014], [6.884, 8.479, 18.479], [10.523, 0.518, 20.768], [9.397, 4.161, 17.98], [3.521, 3.042, 20.584], [1.137, 2.551, 13.752], [5.276, 1.633, 21.07], [10.526, 9.546, 22.158], [1.774, 1.63, 21.057], [10.515, 3.046, 20.578], [3.644, 5.43, 17.354], [4.217, 3.054, 16.455], [8.601, 9.55, 17.823], [8.774, 3.004, 22.541], [5.276, 6.881, 21.068], [5.314, 9.651, 18.593], [3.528, 9.544, 22.162], [7.036, 8.297, 20.583], [3.53, 8.29, 20.579], [3.528, 0.515, 20.771], [5.27, 5.442, 22.6], [3.315, 10.332, 16.49], [6.048, 9.499, 14.711], [1.776, 8.249, 22.527], [4.75, 1.664, 18.826], [1.283, 4.481, 13.978], [5.572, 5.795, 17.381], [8.786, 8.253, 22.54], [7.025, 5.769, 20.786], [6.568, 3.186, 14.233], [8.774, 1.637, 21.063], [1.775, 6.876, 21.061], [9.221, 5.178, 16.176], [5.269, 2.999, 22.546], [8.567, 7.206, 19.001], [5.281, 8.25, 22.538], [8.775, 5.447, 22.597], [10.525, 5.763, 20.776], [5.593, 6.948, 18.971], [7.031, 9.547, 22.168], [10.522, 4.293, 22.168], [1.777, 10.69, 22.582], [0.915, 4.709, 15.938], [1.514, 9.457, 16.052], [7.332, 4.9, 16.964], [4.743, 3.547, 14.783], [10.122, 8.088, 13.431], [5.55, 4.163, 18.653], [7.992, 9.299, 12.312], [6.141, 7.43, 14.457], [4.373, 1.819, 14.01], [4.253, 8.2, 13.443], [0.334, 2.77, 11.317], [4.126, 10.314, 14.261], [10.273, 6.808, 16.998], [5.424, 5.571, 15.12]]}, "run_times": ["melt and quench of 2 cells with the learned potential PET-MAD, 64 runs (158 atoms): 1,996 to 6,061 s each on 4 vCPUs (AMD EPYC, Intel Xeon).", "r²SCAN relaxation, 128 runs (158 atoms): 222 to 3,724 s each on 16 vCPUs (AMD EPYC, Intel Xeon).", "HSE06 single point, 4 runs (158 atoms): 370 to 707 s each on 16 vCPUs (AMD EPYC, Intel Xeon)."]}